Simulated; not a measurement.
{"formula": "U2Nb3Ge4", "space_group": "Pnma", "property": "electric field gradients and quadrupole couplings", "method": {"name": "r²SCAN", "program": "dft", "known_error": "In our tests on 74 crystals, none a known magnet or with a U, 83 quadrupole couplings lay typically 10% from the measured ones, but small ones can be far off, and in four salts with nearly degenerate d orbitals Fe's Mössbauer splittings were mostly 1.6 to 3 times too large."}, "notes": ["The gradients are for atoms at rest. Vzz is the tensor's principal value of largest size. A coupling is the size of eQVzz/h, for the isotope's tabulated quadrupole moment Q (Stone, IAEA, INDC(NDS)-0833, 2021). A site's number counts its element's sites in the structure's order.", "Spin–orbit coupling is left out, which can move the gradients at and beside U. In our tests it moved some heavy elements' by next to nothing, and Bi's in Bi₂Se₃ by over half.", "The gradients are those of the magnetic state, whose order, uneven filling of the orbitals or slight distortion can give a site a gradient or an asymmetry that the structure's symmetry forbids. Where it makes a site's atoms differ, the largest is given. An NQR line leaves out the hyperfine field of that order, which would split it.", "The remaining notes are on the crystal's structure and ground state.", "A partly filled 5f shell has several states in r²SCAN, and a calculation can end in one that is up to 0.1 eV per atom above the lowest, with another gap and another ranking of the magnetic orders. In our tests, r²SCAN's volumes for metals with moments on uranium ran from 4% too small to 7% too large.", "DFT can miss strong correlation in the 5f bands of uranium, so the real states at the Fermi level may be quite different.", "r²SCAN can give a metal moments that are too large, or that the real one lacks, and can choose the wrong order."], "caution": "Some of these results are doubtful; see the notes after them.", "structure": {"cell": {"a": 7.032, "b": 13.566, "c": 7.222}, "sites": [["U", "8d", 0.0045, 0.0926, 0.1678], ["Nb", "4c", 0.1668, 0.25, 0.5064], ["Nb", "8d", 0.1615, 0.6253, 0.3282], ["Ge", "4c", 0.0411, 0.25, 0.8712], ["Ge", "4c", 0.3051, 0.25, 0.134], ["Ge", "8d", 0.1688, 0.0441, 0.5398]], "relaxed_in": "r²SCAN", "starting_structure": "a calculated one from the Materials Project"}, "values": {"sites": {"U": {"Vzz_1e21_V_per_m2": null}, "Nb1": {"Vzz_1e21_V_per_m2": 1.67, "asymmetry": 0.42, "Vzz_axis": "at 75° to its shortest bond (to Ge)", "isotope": "93Nb", "quadrupole_coupling_size_MHz": 12.9, "highest_NQR_line_MHz": 2.12}, "Nb2": {"Vzz_1e21_V_per_m2": 2.96, "asymmetry": 0.77, "Vzz_axis": "along a", "isotope": "93Nb", "quadrupole_coupling_size_MHz": 22.9, "highest_NQR_line_MHz": 3.62}, "Ge1": {"Vzz_1e21_V_per_m2": 6.41, "asymmetry": 0.1, "isotope": "73Ge", "quadrupole_coupling_size_MHz": 30.4, "highest_NQR_line_MHz": 5.06}, "Ge2": {"Vzz_1e21_V_per_m2": 10.1, "asymmetry": 0.05, "isotope": "73Ge", "quadrupole_coupling_size_MHz": 47.9, "highest_NQR_line_MHz": 7.97}, "Ge3": {"Vzz_1e21_V_per_m2": 7.04, "asymmetry": 0.49, "isotope": "73Ge", "quadrupole_coupling_size_MHz": 33.4, "highest_NQR_line_MHz": 5.45}}}, "ground_state": {"method": "r²SCAN", "program": "dft", "energy_above_hull_meV_per_atom": 0, "magnetic_order": "antiferromagnetic"}, "notes_on_the_results": {"notes": ["In 10²¹ V/m², Vzz comes out as +12.6 (asymmetry 0.60) at U. That isn't given as a value, since the f shell may be partly filled, and this calculation can't be relied on for which of its orbitals are filled.", "By Löwdin's projections, Nb1's d orbitals hold 4.28 electrons, and dxy + dx²−y² − (dxz + dyz)/2 − dz² is +0.03, with z along the axis of Vzz; Nb2's d orbitals hold 4.31 electrons, and dxy + dx²−y² − (dxz + dyz)/2 − dz² is +0.05, with z along the axis of Vzz. These counts move charge from anions to cations, so they compare only between sites with like neighbours, and to about 0.03 electron. A positive imbalance makes Vzz more positive, but uneven p orbitals, which aren't counted, often outweigh it.", "At Ge1, Ge2 and Ge3, a coarser mesh of k-points may change the gradient by up to a quarter, or by 0.04 × 10²¹ V/m² where it is small.", "The remaining notes are on the crystal's structure and ground state.", "The ground state's moments on uranium are the spins alone, without the orbital moments that spin–orbit coupling brings. The real moments on uranium, and their order, may be quite different, and in many such metals they vanish."]}, "run_times": {"this_property": ["r²SCAN single point with electric field gradients, 2 runs (36 atoms, spin-polarised): 10 min (72 k-points) and 20 min (150 k-points) on 16 vCPUs (Intel Xeon).", "r²SCAN single point (36 atoms, 144 k-points, spin-polarised): 17 min on 16 vCPUs (Intel Xeon).", "Together these used 13 vCPU-hours."]}}